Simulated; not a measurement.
{"formula": "Ti2RuCu", "space_group": "P4/mmm", "property": "Mössbauer parameters", "of": {"nucleus": "99Ru"}, "method": {"name": "r²SCAN", "program": "dft", "known_error": "In our tests its isomer shifts missed 11 measured ones by 0.06 mm/s on average, of a range of 1.9."}, "notes": ["The parameters are for atoms at rest. Velocities are for the γ ray of 89.4 keV. The coupling is eQVzz, for the excited level's tabulated quadrupole moment Q of +231 mb (Stone, IAEA, INDC(NDS)-0833, 2021).", "The isomer shift is against Ru metal, from the density at the nucleus by a straight line that is fitted to the measured shifts of 11 sites. Four of those are complex ions, which we calculated in salts of our own choice. We haven't compared this nucleus's calculated couplings with measured ones."], "structure": {"cell": {"a": 3.076, "c": 6.056}, "sites": [["Ti", "2g", 0, 0, 0.2492], ["Ru", "1c", 0.5, 0.5, 0], ["Cu", "1d", 0.5, 0.5, 0.5]], "relaxed_in": "r²SCAN", "starting_structure": "a calculated one from the Alexandria database"}, "values": {"sites": {"Ru": {"isomer_shift_mm_per_s": 0.11, "quadrupole_coupling_mm_per_s": 0.16, "Vzz_1e21_V_per_m2": 2.07, "asymmetry": 0, "Vzz_axis": "along c"}}}, "ground_state": {"method": "r²SCAN", "program": "dft", "energy_above_hull_meV_per_atom": 64, "magnetic_order": "none"}, "notes_on_the_results": {"notes": ["By Löwdin's projections, Ru's d orbitals hold 7.45 electrons, and dxy + dx²−y² − (dxz + dyz)/2 − dz² is −0.03, with z along the axis of Vzz. These counts move charge from anions to cations, so they compare only between sites with like neighbours, and to about 0.03 electron. A positive imbalance makes Vzz more positive, but uneven p orbitals, which aren't counted, often outweigh it."]}, "run_times": {"this_property": ["r²SCAN single point with electric field gradients (4 atoms, 16,848 k-points): 18 s on 16 vCPUs (AMD EPYC).", "r²SCAN single point with electric field gradients (4 atoms, 7,056 k-points): 32 s on 4 vCPUs (AMD EPYC).", "r²SCAN single point (4 atoms, 3,584 k-points): 24 s on 4 vCPUs (Intel Xeon).", "Together these used 8.5 vCPU-minutes."]}}